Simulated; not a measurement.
{"material": "amorphous SiO₂/largely crystalline HfO₂ with an oxide layer of 75% Zr and 25% Sn", "family": "dipole layers between amorphous silica and largely crystalline hafnia", "design": {"dopant": "Zr", "codopant": "Sn", "share": 25}, "added_cations_1e14_per_cm2": {"Sn": 1.81, "Zr": 5.44}, "method": "Learned potentials made this structure. NEP89 quenched the two films, and PET-MAD relaxed them, and then, with every mass set to 25 u, melted the middle of the stack at 5000 K, held it at 3200 K for 4.5 ps, cooled it to 1400 K in 9 ps and then to 100 K, and relaxed it. r²SCAN at 500 eV (PAW, Γ point, dipole correction) then relaxed it for up to 12 steps, towards 0.12 eV/Å. Atoms tagged 0 stayed where the potentials put them, and those tagged 2 moved as one body. The undoped stacks' and crystalline oxides' values were calculated beforehand in the DFT code, with the same PAW files. A threshold shift is the vacuum step of a blank, which is the same stack with a layer of HfO₂, less this stack's.", "check_against_measurements": "This method missed its check: for six elements, differences between mean shifts were 0.32 V off, where 0.25 was allowed and predicting no change gives 0.44. That supports a large change's direction, and not its size. The other quantities are unchecked. No measured shift was compared for Sn. No measured shift was compared for Zr.", "limits": "There is no silicon channel, gate metal or fixed charge, and the layer was put at the interface by hand. The potentials have no explicit long-range electrostatics. PET-MAD's energies favour large dipoles more than r²SCAN's do, so it probably exaggerates differences between layers. The slab's free faces can set its gap. The melt's height is fixed by an assumed volume for each oxide, which the added thickness mostly repeats.", "note": "This is one small glass. Its step scatters from glass to glass by 0.6 to 1.2 V, depending on the layer, so only the mean of many is a prediction. A state's shares are as the DFT code divides it among the atoms, and another division would give other shares.", "zero_of_the_shifts": "The blank only adds HfO₂ to HfO₂, which should shift nothing, yet its vacuum step lies 0.26 ± 0.05 V from that of the stack with no layer, for an unknown cause. So the zero of these shifts is unsure by about that much, and those from the blank were mostly more negative than the measured ones. This layer's mean shift is negative from the blank and positive from the stack with no layer, so the calculation doesn't show which way it moves a threshold.", "threshold_shift_of_all_cells_V": {"mean": -0.15, "standard_error": 0.069, "cells": 124, "mean_from_the_stack_with_no_layer": 0.107}, "r2SCAN": {"vacuum_step_hafnia_less_silica_eV": -1.311, "slab_gap_eV": 3.356, "highest_filled_state_shares": {"O": 0.95, "Si": 0.0, "Hf": 0.04, "Sn": 0.0, "Zr": 0.01}, "lowest_empty_state_shares": {"O": 0.44, "Si": 0.0, "Hf": 0.29, "Sn": 0.22, "Zr": 0.04}, "threshold_shift_V": 0.035, "largest_force_left_eV_per_angstrom": 0.107, "dopants": {"Sn": {"effective_coordination_number": 5.78, "oxygen_bond_angstrom": 2.081, "share_of_its_oxygens_on_Si": 0.0, "share_of_its_oxygens_on_Hf": 1.0}, "Zr": {"effective_coordination_number": 4.78, "oxygen_bond_angstrom": 2.039, "share_of_its_oxygens_on_Si": 0.37, "share_of_its_oxygens_on_Hf": 0.59}}, "Si_O_Si_bridges": 40, "oxygens_on_one_Si": 15, "O_O_bonds": 0}, "structure_from_the_learned_potentials": {"cell_angstrom": [10.5, 10.5, 29.0], "elements": "O O O O O O Si O Si Si Si O O O O O Si Si Si O O O O O O Si Si Si O O O Si O O O O Si O O O O Si O O O O Si Si O O Si Si O O Si O O O O O Si Si Si Si O O O Si O O O Si O O Hf O O Hf Hf Hf O O O Hf O O O O Hf O O O Hf O O Hf O O O O Hf O Hf O O Hf O O O O O O Hf Hf Hf O Hf Hf O O O Hf Hf O Hf O O O Hf O Hf O O O O O O O O Hf Hf O O Hf Sn O Zr O Zr Zr Zr O O O O O O O O O O Zr O Zr Sn O O O", "tags": "010001100100101110101101100111011110100001101111011100001100000110101010222211121121122122122121222111221222211122111111122211121211212121222211111111111111111111111111", "positions_angstrom": [[2.609, 7.785, 8.095], [9.569, 5.966, 11.436], [5.663, 5.964, 8.312], [4.306, 8.141, 6.146], [8.296, 1.01, 5.983], [7.542, 7.041, 12.374], [6.299, 0.734, 11.837], [8.242, 5.737, 7.306], [5.286, 4.387, 8.245], [9.875, 4.121, 14.37], [10.488, 8.053, 6.26], [6.395, 3.799, 7.236], [3.22, 1.678, 11.45], [2.153, 3.563, 5.526], [5.287, 3.779, 9.765], [1.317, 9.815, 9.079], [2.993, 2.151, 9.983], [8.825, 5.439, 5.82], [1.279, 8.212, 8.889], [3.838, 4.085, 7.583], [3.98, 1.484, 8.902], [8.705, 3.46, 15.234], [0.274, 1.742, 5.816], [6.344, 2.348, 11.732], [3.161, 7.318, 11.977], [6.728, 1.001, 6.313], [0.624, 3.317, 6.06], [9.355, 0.02, 12.072], [7.754, 6.889, 9.609], [9.879, 0.609, 10.622], [6.477, 1.127, 7.941], [5.306, 0.531, 8.902], [10.014, 0.814, 13.299], [5.83, 0.22, 10.366], [7.344, 4.709, 10.973], [6.797, 8.0, 7.33], [1.018, 3.462, 9.148], [1.538, 8.068, 5.742], [9.853, 0.628, 8.011], [2.889, 5.972, 6.071], [6.051, 10.086, 5.889], [1.763, 8.108, 11.753], [1.329, 1.784, 9.335], [4.785, 4.361, 5.166], [0.787, 3.566, 15.006], [2.524, 3.706, 9.709], [4.993, 4.837, 14.037], [0.263, 0.482, 9.324], [9.567, 6.902, 5.522], [10.396, 3.91, 10.171], [7.967, 6.202, 11.078], [10.458, 4.598, 11.67], [9.976, 4.324, 5.491], [4.895, 9.647, 8.211], [7.15, 6.618, 8.124], [6.222, 2.207, 5.329], [9.648, 8.965, 12.091], [1.137, 7.578, 10.334], [7.487, 4.775, 5.057], [0.604, 3.731, 7.615], [3.409, 4.463, 6.049], [5.507, 8.925, 6.892], [6.265, 3.812, 5.615], [6.023, 3.835, 11.248], [7.763, 0.221, 12.144], [0.049, 7.833, 7.912], [9.754, 3.659, 12.781], [2.859, 7.511, 6.511], [1.448, 4.902, 12.146], [9.984, 9.557, 5.911], [5.17, 4.513, 12.435], [9.77, 0.587, 6.404], [8.859, 3.643, 21.929], [1.866, 8.894, 21.936], [7.109, 10.308, 22.414], [3.609, 1.248, 23.943], [3.616, 4.946, 20.285], [5.264, 9.092, 19.809], [2.032, 3.721, 19.76], [5.361, 2.395, 23.517], [7.033, 2.152, 17.153], [3.819, 7.688, 19.326], [3.614, 8.939, 23.894], [8.992, 8.63, 19.787], [10.383, 1.56, 16.706], [1.862, 6.172, 22.126], [7.112, 6.499, 23.938], [1.369, 7.481, 17.862], [7.11, 5.058, 22.413], [1.861, 3.644, 21.931], [3.684, 5.341, 17.044], [5.364, 3.641, 21.93], [3.61, 10.307, 22.417], [8.911, 4.612, 18.04], [8.86, 8.892, 21.932], [2.512, 6.049, 13.375], [0.112, 6.499, 23.94], [5.359, 0.921, 22.128], [7.111, 1.249, 23.939], [0.184, 7.365, 20.086], [7.342, 3.933, 16.554], [0.076, 4.601, 20.228], [8.86, 2.396, 23.514], [3.612, 3.69, 23.888], [5.983, 4.78, 18.076], [1.863, 7.643, 23.518], [1.861, 0.922, 22.128], [0.11, 1.25, 23.941], [3.613, 6.497, 23.939], [7.215, 9.99, 20.286], [6.83, 2.48, 19.879], [9.746, 5.715, 14.37], [0.111, 10.309, 22.416], [3.611, 5.058, 22.412], [8.655, 3.669, 19.821], [3.351, 9.078, 14.399], [5.411, 3.922, 19.798], [2.447, 4.107, 16.163], [7.158, 4.951, 20.386], [8.649, 9.938, 18.103], [4.032, 8.136, 16.64], [5.362, 7.644, 23.514], [1.861, 2.395, 23.516], [0.11, 8.94, 23.892], [4.975, 6.611, 17.727], [3.883, 2.564, 19.587], [3.453, 4.313, 14.34], [8.861, 0.919, 22.126], [1.935, 8.559, 19.631], [5.359, 8.893, 21.929], [2.059, 8.242, 16.048], [6.44, 7.936, 18.703], [5.362, 6.17, 22.124], [0.059, 9.889, 20.123], [7.108, 8.941, 23.889], [1.485, 1.864, 19.25], [7.111, 3.692, 23.89], [6.337, 6.936, 16.217], [0.108, 3.691, 23.887], [0.111, 5.059, 22.413], [8.862, 7.644, 23.517], [8.862, 6.171, 22.126], [9.14, 1.79, 19.271], [0.092, 0.708, 18.374], [7.265, 0.926, 18.677], [9.006, 7.356, 18.166], [3.385, 1.053, 18.387], [2.427, 1.329, 14.284], [3.248, 0.217, 12.967], [0.582, 1.073, 14.917], [5.139, 8.336, 14.931], [1.936, 10.009, 18.123], [5.317, 0.191, 18.499], [1.902, 6.428, 15.268], [0.838, 9.685, 15.522], [8.81, 8.239, 15.099], [3.042, 2.35, 16.93], [4.68, 6.45, 14.054], [0.946, 7.459, 13.024], [3.454, 10.089, 20.269], [1.961, 9.695, 11.833], [7.744, 8.362, 16.7], [6.049, 4.255, 15.062], [9.331, 7.433, 13.378], [10.492, 6.014, 18.472], [1.361, 4.566, 18.004], [6.408, 9.544, 15.818], [5.279, 0.127, 12.935]]}, "structure_after_r2SCAN": {"cell_angstrom": [10.5, 10.5, 29.0], "elements": "O O O O O O Si O Si Si Si O O O O O Si Si Si O O O O O O Si Si Si O O O Si O O O O Si O O O O Si O O O O Si Si O O Si Si O O Si O O O O O Si Si Si Si O O O Si O O O Si O O Hf O O Hf Hf Hf O O O Hf O O O O Hf O O O Hf O O Hf O O O O Hf O Hf O O Hf O O O O O O Hf Hf Hf O Hf Hf O O O Hf Hf O Hf O O O Hf O Hf O O O O O O O O Hf Hf O O Hf Sn O Zr O Zr Zr Zr O O O O O O O O O O Zr O Zr Sn O O O", "tags": "010001100100101110101101100111011110100001101111011100001100000110101010222211121121122122122121222111221222211122111111122211121211212121222211111111111111111111111111", "positions_angstrom": [[2.609, 7.785, 8.095], [9.555, 6.001, 11.405], [5.663, 5.964, 8.312], [4.306, 8.141, 6.146], [8.296, 1.01, 5.983], [7.532, 7.073, 12.365], [6.287, 0.768, 11.831], [8.242, 5.737, 7.306], [5.286, 4.387, 8.245], [9.836, 4.151, 14.321], [10.488, 8.053, 6.26], [6.395, 3.799, 7.236], [3.262, 1.71, 11.408], [2.153, 3.563, 5.526], [5.287, 3.758, 9.753], [1.336, 9.836, 9.036], [3.005, 2.174, 9.944], [8.825, 5.439, 5.82], [1.28, 8.23, 8.874], [3.838, 4.085, 7.583], [3.964, 1.491, 8.849], [8.652, 3.525, 15.185], [0.274, 1.742, 5.816], [6.336, 2.382, 11.756], [3.141, 7.362, 11.929], [6.728, 1.001, 6.313], [0.624, 3.317, 6.06], [9.345, 0.065, 12.05], [7.749, 6.915, 9.604], [9.888, 0.616, 10.6], [6.477, 1.127, 7.941], [5.295, 0.54, 8.887], [10.006, 0.899, 13.245], [5.804, 0.268, 10.362], [7.326, 4.738, 10.972], [6.797, 8.0, 7.33], [1.013, 3.471, 9.144], [1.538, 8.068, 5.742], [9.853, 0.628, 8.011], [2.889, 5.972, 6.071], [6.051, 10.086, 5.889], [1.746, 8.161, 11.724], [1.33, 1.798, 9.333], [4.785, 4.361, 5.166], [0.742, 3.576, 14.939], [2.519, 3.726, 9.689], [4.947, 4.875, 13.975], [0.274, 0.489, 9.308], [9.567, 6.902, 5.522], [10.38, 3.931, 10.144], [7.949, 6.228, 11.068], [10.432, 4.628, 11.634], [9.976, 4.324, 5.491], [4.895, 9.647, 8.211], [7.15, 6.618, 8.124], [6.222, 2.207, 5.329], [9.636, 9.011, 12.1], [1.104, 7.619, 10.323], [7.487, 4.775, 5.057], [0.604, 3.731, 7.615], [3.409, 4.463, 6.049], [5.507, 8.925, 6.892], [6.265, 3.812, 5.615], [6.009, 3.853, 11.233], [7.756, 0.257, 12.109], [0.049, 7.833, 7.912], [9.71, 3.696, 12.736], [2.859, 7.511, 6.511], [1.423, 4.933, 12.101], [9.984, 9.557, 5.911], [5.118, 4.552, 12.378], [9.77, 0.587, 6.404], [8.781, 3.719, 21.849], [1.788, 8.97, 21.856], [7.031, 10.384, 22.334], [3.531, 1.324, 23.863], [3.548, 5.024, 20.2], [5.184, 9.166, 19.73], [1.969, 3.788, 19.686], [5.283, 2.471, 23.437], [6.994, 2.224, 17.091], [3.742, 7.766, 19.26], [3.536, 9.015, 23.814], [8.919, 8.71, 19.73], [10.329, 1.596, 16.638], [1.784, 6.248, 22.046], [7.034, 6.575, 23.859], [1.296, 7.541, 17.8], [7.032, 5.134, 22.333], [1.783, 3.72, 21.852], [3.632, 5.379, 16.991], [5.286, 3.717, 21.85], [3.532, 10.383, 22.338], [8.846, 4.679, 17.97], [8.782, 8.968, 21.853], [2.486, 6.09, 13.32], [0.034, 6.574, 23.861], [5.281, 0.997, 22.049], [7.033, 1.325, 23.859], [0.124, 7.44, 20.033], [7.284, 4.006, 16.492], [0.001, 4.683, 20.156], [8.782, 2.472, 23.434], [3.534, 3.766, 23.808], [5.927, 4.84, 18.009], [1.785, 7.719, 23.439], [1.783, 0.998, 22.048], [0.032, 1.326, 23.861], [3.535, 6.573, 23.859], [7.137, 10.073, 20.215], [6.752, 2.544, 19.805], [9.76, 5.747, 14.329], [0.033, 10.385, 22.337], [3.533, 5.134, 22.333], [8.58, 3.741, 19.748], [3.303, 9.106, 14.329], [5.335, 3.983, 19.722], [2.384, 4.172, 16.102], [7.083, 5.018, 20.307], [8.565, 9.999, 18.038], [3.979, 8.176, 16.568], [5.284, 7.72, 23.435], [1.783, 2.471, 23.437], [0.032, 9.016, 23.812], [4.906, 6.669, 17.668], [3.803, 2.642, 19.501], [3.412, 4.354, 14.291], [8.783, 0.995, 22.046], [1.859, 8.629, 19.559], [5.281, 8.968, 21.85], [2.01, 8.284, 15.978], [6.358, 8.008, 18.632], [5.284, 6.246, 22.044], [-0.012, 9.961, 20.053], [7.03, 9.017, 23.809], [1.416, 1.93, 19.189], [7.033, 3.768, 23.811], [6.279, 6.986, 16.156], [0.03, 3.767, 23.808], [0.033, 5.135, 22.334], [8.784, 7.72, 23.438], [8.784, 6.247, 22.047], [9.064, 1.865, 19.198], [0.028, 0.783, 18.316], [7.192, 0.993, 18.602], [8.93, 7.419, 18.138], [3.304, 1.115, 18.316], [2.426, 1.376, 14.229], [3.246, 0.248, 12.925], [0.579, 1.13, 14.862], [5.098, 8.368, 14.853], [1.86, 10.07, 18.039], [5.245, 0.262, 18.415], [1.874, 6.46, 15.218], [0.81, 9.734, 15.426], [8.812, 8.239, 15.097], [2.95, 2.403, 16.865], [4.642, 6.487, 13.99], [0.941, 7.507, 12.999], [3.376, 10.168, 20.189], [1.943, 9.746, 11.787], [7.682, 8.416, 16.646], [6.008, 4.308, 14.991], [9.322, 7.468, 13.359], [10.424, 6.083, 18.425], [1.289, 4.632, 17.941], [6.382, 9.58, 15.706], [5.278, 0.13, 12.921]]}, "run_times": ["melt and quench of 2 cells with the learned potential PET-MAD, 64 runs (168 atoms): 4,384 to 7,392 s each on 4 vCPUs (AMD EPYC).", "r²SCAN relaxation, 128 runs (168 atoms): 112 to 1,447 s each on 16 vCPUs (AMD EPYC, Intel Xeon).", "HSE06 single point, 4 runs (168 atoms): 461 to 690 s each on 16 vCPUs (AMD EPYC, Intel Xeon)."]}